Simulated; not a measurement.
{"formula": "Ba4PtAg2", "space_group": "C2/m", "property": "orbital make-up of the electronic states", "method": {"name": "r²SCAN, with Löwdin's projections of the states", "program": "our DFT code", "known_error": "In our tests on 61 crystals, our DFT code and VASP agreed within 0.05 eV on a centre and 1 point on a share nine times in ten, but another choice of orbitals often changes a share by 10 to 60% of itself, and typically moves a centre by 0.1 eV, or by 0.3 for an early metal's d and 0.7 for a metal's p."}, "notes": ["Our DFT code projects the states on free atoms' orbitals, made orthogonal by Löwdin's method, and our own script averages over energy, so counts and shares are approximate.", "A shell's centre is the mean energy of the middle 80% of its filled states, over all its element's atoms, and its marks are the means around their 10% and 90% points. Its count includes its share of the bonds, so a formally empty shell has one too.", "Energies are from the Fermi level, and states are counted down to −12 eV, or −17 for Ba 5p. A shell may have gaps between its marks, so its centre is a mean and needn't be a level. Weight in a distant band can pull a mark far out, and the centre too.", "Densities of states are of both spins, and are converged to about 5%, except beside narrow peaks and in dips. Those at the Fermi level are averaged over about 0.1 eV, so beside a steep edge they take in its tail.", "The rest of the states lies in shells that aren't named, such as most elements' outer s, or in no orbital, as between the atoms. Most metals' empty p shells aren't projected on, so their neighbours' counts and shares take in part of that weight.", "The empty d shell of Ba is projected on for the shares, and not for the counts.", "The d shell of Ba is wide enough to take in part of the neighbours' states, so its weight at the Fermi level can be too high.", "These states are calculated without spin–orbit coupling, which would split Ba 5p and Pt 5d."], "values": {"filled_shells": {"Ba 5p": {"electrons_per_atom": 6.0, "centre_eV": -14.35, "lower_mark_eV": -14.6, "upper_mark_eV": -14.1}, "Pt 5d": {"electrons_per_atom": 9.5, "centre_eV": -2.97, "lower_mark_eV": -3.2, "upper_mark_eV": -2.7}, "Ag 4d": {"electrons_per_atom": 9.9, "centre_eV": -4.89, "lower_mark_eV": -5.4, "upper_mark_eV": -4.3}}, "states_at_the_fermi_level_per_eV_per_atom": 0.57, "mean_states_per_eV_per_atom_in_ranges_from_the_fermi_level": {"−1.5 to 0 eV": 0.44, "−0.3 to 0 eV": 0.5, "0 to 0.3 eV": 0.66, "0 to 1.5 eV": 1.24}, "shares_at_the_fermi_level_percent": {"Ba 5d": 65, "Pt 5d": 1, "Ag 4d": 1, "the rest": 33}, "states_at_the_fermi_level_per_eV_per_atom_of_its_element": {"Ba 5d": 0.64, "Pt 5d": 0.051, "Ag 4d": 0.022}}, "structure": {"cell": {"a": 16.989, "b": 4.776, "c": 7.061, "beta": 102.16}, "sites": [["Ba", "4i", 0.1518, 0, 0.8142], ["Ba", "4i", 0.4183, 0, 0.7361], ["Pt", "2a", 0, 0, 0], ["Ag", "4i", 0.2391, 0, 0.3843]], "relaxed_in": "r²SCAN", "starting_structure": "a calculated one from the Alexandria database"}, "ground_state": {"method": "r²SCAN", "program": "our DFT code", "energy_above_hull_meV_per_atom": 26, "magnetic_order": "none"}, "notes_on_the_results": {"notes": ["Within 1.5 eV of the Fermi level the density of states, per eV and atom and averaged over about 0.1 eV, is highest (2.08) at +0.90 eV. Within 1.5 eV of the Fermi level it is lowest (0.17) at −1.10 eV."]}, "run_times": {"this_property": ["Our DFT code, r²SCAN single point with density of states, 2 runs (7 atoms, 320 k-points, 1,960-point k-mesh for the density of states): 51 to 60 s each on 16 vCPUs (AMD EPYC).", "Of these, the runs added for the analysis of the shells (methods run: r²SCAN) used 14 vCPU-minutes.", "Of these, the runs added for the analysis of the Fermi level (methods run: r²SCAN) used 16 vCPU-minutes.", "A calculation may also rest on runs that weren't added for it."]}}